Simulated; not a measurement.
{"formula": "SnSe", "space_group": "Cmcm", "property": "point defect", "of": {"defect": "interstitial H"}, "method": {"name": "HSE06 supercell at one k-point, with the atoms held where r²SCAN+rVV10 left them after a search in PBEsol, and corrected for its size", "program": "VASP 6.6.1, with our DFT code for the band gap and the permittivities, and pydefect 0.10.1 for the correction", "known_error": "Hydrogen's levels were 0.09 eV from measured ones on average in eight semiconductors."}, "notes": ["Only the nearest neighbours are listed, so longer bonds may be left out.", "A shallow level's depth isn't the hybrid's own, since the model takes its mass and permittivity from the study in r²SCAN.", "The remaining notes are on the crystal's structure and ground state.", "A real form can lie above another if it is made at high pressure or temperature. DFT can also misrank two forms, as r²SCAN puts rutile above anatase, and hcp Co above bcc."], "caution": "Some of these results are doubtful; see the notes after them.", "structure": {"cell": {"a": 4.249, "b": 11.787, "c": 4.224}, "sites": [["Sn", "4c", 0, 0.1252, 0.25], ["Se", "4c", 0, 0.3547, 0.25]], "relaxed_in": "r²SCAN+rVV10", "starting_structure": "a measured one from the Crystallography Open Database"}, "values": {"host_band_gap_eV": 0.48, "stable_charges": [1, 0], "transition_levels": [{"charges": "+1/0", "above_valence_band_eV": 0.48, "below_conduction_band_eV": 0.0, "kind": "shallow donor"}]}, "ground_state": {"method": "r²SCAN+rVV10", "program": "our DFT code", "energy_above_hull_meV_per_atom": 20, "magnetic_order": "none"}, "notes_on_the_results": {"notes": ["By its imaginary polar vibration the perfect crystal would distort at 0 K, and these numbers are for the undistorted form.", "Charges from +1 to −1 were calculated, in a supercell of 48 atoms whose images lie 11.8 Å apart. There, at one mean-value k-point, away from Γ, VASP relaxed twelve defect structures with PBEsol, and then, with r²SCAN+rVV10, the best at each charge that the defect held. A relaxation stops, often at its first step in the second functional, once it is predicted to gain under 4 meV more in the first or 8 meV in the second, and that gain is counted. One that runs out of steps may have up to 50 meV left. The size correction (after Kumagai and Oba) uses a static permittivity taken as 21 to over 200 by axis. In our DFT code's perturbation theory with r²SCAN a polar vibration is imaginary, at 68i cm⁻¹, so the crystal has no static permittivity of its own, and that vibration is taken as real and very soft.", "VASP then ran HSE06 on three of the defect's structures and on the perfect cell, with the atoms held. Those are the states that were stable in r²SCAN or might become so, and the hybrid hasn't tested any other charge. The valence-band top is the perfect cell's highest level, moved by r²SCAN's step from its k-point to the true top, and the gap of 0.5 eV is HSE06's by our DFT code. These values leave out spin–orbit coupling, which narrows the ground state's gap by 0.03 eV.", "As the Fermi level rises through the gap, the defect's charge goes from +1 to 0. (+1/0) is shallow: no deeper state of its electron was found, and a hydrogen-like model with a calculated band mass of 0.2 free-electron masses binds it by under 0.01 eV. No negative state was found to be stable in the gap (though the crossing (+1/−1) lies only 0.05 eV inside the conduction band).", "Counting from the valence-band top, the study from r²SCAN+rVV10's energies, in the same gap, has (+1/−1) at 0.43 eV.", "At a charge of +1, it has 2 Se at 1.68 to 1.84 Å.", "The remaining notes are on the crystal's structure and ground state.", "The crystal lies 20 meV per atom above another structure of this formula, one from the Materials Project in space group Pnma.", "In r²SCAN+rVV10, a gap as narrow as this crystal's is often half the real one, or less."]}, "run_times": {"this_property": ["Our DFT code, r²SCAN single point, 2 runs (4 atoms): 4 s (120 k-points) and 7 s (420 k-points) on 4 vCPUs (AMD EPYC).", "Our DFT code, r²SCAN single point with band energies, 4 runs (4 atoms): from 5 s (192 k-points, bands at 4 k-points) to 7 s (216 k-points, bands at 24 k-points) on 4 vCPUs, summing to 26 s.", "Our DFT code, HSE06 single point with band energies (4 atoms, 189 k-points, bands at 10 k-points): 85 s on 16 vCPUs (Intel Xeon).", "Our DFT code, r²SCAN DFPT Γ-point phonons, permittivity and Born charges with their ground state (4 atoms, 420 k-points, 990-point k-mesh for the density and further k-points of its own for the field's response): 53 s on 16 vCPUs (AMD EPYC).", "pydefect, finite-size charge corrections, 14 runs: 2 to 3 s each on 4 vCPUs, summing to 39 s.", "Its runs, timed or not, include those on the perfect crystal, and the semilocal search for the defect's structures."]}}